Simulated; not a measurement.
{"formula": "TaIrTe4", "space_group": "Pmn2_1", "property": "Mössbauer parameters", "of": {"nucleus": "193Ir"}, "method": {"name": "r²SCAN+rVV10", "program": "dft", "known_error": "These runs use's own PAW data, which differ from the ground state's."}, "notes": ["Spin–orbit coupling is left out, which can move the gradients at and beside Ir, Ta and Te. In our tests it moved some heavy elements' by next to nothing, and Bi's in Bi₂Se₃ by over half."], "caution": "The crystal's structure or ground state is in some doubt; see the notes after the results.", "structure": {"cell": {"a": 3.805, "b": 12.533, "c": 13.454}, "sites": [["Ir", "2a", 0, 0.0349, 0], ["Ir", "2a", 0, 0.2537, 0.4928], ["Ta", "2a", 0, 0.5543, 0.0045], ["Ta", "2a", 0, 0.7699, 0.4914], ["Te", "2a", 0, 0.0644, 0.398], ["Te", "2a", 0, 0.1773, 0.8506], ["Te", "2a", 0, 0.3489, 0.1055], ["Te", "2a", 0, 0.3936, 0.6454], ["Te", "2a", 0, 0.5649, 0.3923], ["Te", "2a", 0, 0.694, 0.857], ["Te", "2a", 0, 0.8459, 0.0943], ["Te", "2a", 0, 0.9134, 0.6358]], "relaxed_in": "r²SCAN+rVV10", "starting_structure": "a calculated one from the Materials Project"}, "values": {"sites": {"Ir1": {"isomer_shift_mm_per_s": -0.65, "quadrupole_splitting_mm_per_s": 1.57, "Vzz_1e21_V_per_m2": 10.2, "asymmetry": 0.14, "Vzz_axis": "at 68° to its shortest bond (to Te)"}, "Ir2": {"isomer_shift_mm_per_s": -0.62, "quadrupole_splitting_mm_per_s": 1.9, "Vzz_1e21_V_per_m2": 12.2, "asymmetry": 0.21, "Vzz_axis": "at 70° to its shortest bond (to Te)"}}, "mean_isomer_shift_mm_per_s": -0.64}, "ground_state": {"method": "r²SCAN+rVV10", "program": "dft", "energy_above_hull_meV_per_atom": 0, "magnetic_order": "none"}, "notes_on_the_results": {"notes": ["The parameters are for atoms at rest. Velocities are for the γ ray of 73 keV. The splitting has the sign of eQVzz, for the ground level's tabulated quadrupole moment Q of +751 mb (Stone, IAEA, INDC(NDS)-0833, 2021). A site's number counts its element's sites in the structure's order.", "By Löwdin's projections in the DFT code, Ir1's d orbitals hold 8.06 electrons, and dxy + dx²−y² − (dxz + dyz)/2 − dz² is +0.07, with z along the axis of Vzz; Ir2's d orbitals hold 8.06 electrons, and dxy + dx²−y² − (dxz + dyz)/2 − dz² is +0.08, with z along the axis of Vzz. These counts move charge from anions to cations, so they compare only between sites with like neighbours, and to about 0.03 electron. A positive imbalance makes Vzz more positive, but uneven p orbitals, which aren't counted, often outweigh it.", "The isomer shift is against Ir metal, from the density at the nucleus by a straight line that is fitted to the measured shifts of 7 sites. So few sites make the known error itself unsure, and five of them are complex ions, which we calculated in salts of our own choice.", "The remaining notes are on the crystal's structure and ground state.", "The ground state's bands, in r²SCAN+rVV10, touch or overlap only slightly, and that functional can close a real gap."]}, "run_times": {"this_property": ["r²SCAN+rVV10 single point with electric field gradients (24 atoms, 312 k-points): 86 s on 16 vCPUs (Intel Xeon).", "r²SCAN+rVV10 single point with electric field gradients on a coarser k-mesh as a check (24 atoms, 144 k-points): 7.4 min on 4 vCPUs (Intel Xeon).", "r²SCAN+rVV10 single point (24 atoms, 144 k-points): 1.9 min on 16 vCPUs (AMD EPYC).", "Together these used 84 vCPU-minutes."]}}